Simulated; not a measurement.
{"formula": "Ag2Al2Se3S", "space_group": "C2", "property": "Seebeck coefficient against doping and temperature", "of": {"carriers": "electrons"}, "method": {"name": "Boltzmann equation at a constant relaxation time, on HSE06's bands with spin–orbit coupling, as our own script fitted them to its levels and r²SCAN's", "program": "The DFT code and BoltzTraP2 26.3.1"}, "notes": ["BoltzTraP2 interpolated the bands from 506 k-points that symmetry leaves distinct, and misses further points near the edges by about 1 meV.", "Each mass is that of one parabolic band with as many electrons and the same conductivity or Seebeck coefficient.", "The values without an axis are for grains of all orientations side by side. In so low a symmetry the axes are the conductivity's principal ones, which are found anew at each doping and temperature.", "While one sign of carrier conducts, the coefficient depends on how the relaxation time changes with energy, and not on its length. The second set of values has scattering in proportion to the density of states, which in doped crystals missed measurements by more, nearly always falling short, and sometimes had the wrong sign.", "The highest power factor is sought among the dopings of 10¹⁷ to 10²¹ per cm³ that give the coefficient the carriers' own sign, and leave the Fermi level within 0.5 eV of the gap.", "Doping only moves the Fermi level in the static crystal's bands, which is crude at 10²¹ per cm³. Phonon drag and polarons are left out, and whether the crystal can be so doped or so heated isn't calculated.", "The remaining notes are on the crystal's structure and ground state.", "r²SCAN puts Cu's and Ag's filled d levels too high, so such a compound's gap is typically 0.6 to 1.1 eV too narrow, and can close."], "caution": "Some of these results are doubtful; see the notes after them.", "values": {"net_doping_per_cm3": [1e+18, 1e+19, 1e+20, 1e+21], "seebeck_coefficient_microvolt_per_K": {"300 K": [-280, -111, -29, null], "600 K": [-370, -184, -57, null], "900 K": [-424, -233, -84, null]}, "seebeck_coefficient_with_scattering_by_density_of_states_microvolt_per_K": {"300 K": [-231, -76, -12, null], "600 K": [-317, -136, -26, null], "900 K": [-369, -180, -41, null]}, "seebeck_coefficient_by_axis_microvolt_per_K": {"best conducting": {"300 K": [-280, -110, -29, null], "600 K": [-369, -183, -57, null], "900 K": [-424, -232, -83, null]}, "second": {"300 K": [-280, -111, -29, null], "600 K": [-370, -184, -58, null], "900 K": [-425, -234, -85, null]}, "third": {"300 K": [-280, -111, -29, null], "600 K": [-370, -184, -58, null], "900 K": [-425, -234, -84, null]}}, "conductivity_over_relaxation_time_1e18_per_ohm_m_s": {"300 K": [0.15, 1.4, 11, null], "600 K": [0.14, 1.3, 11, null], "900 K": [0.13, 1.3, 11, null]}, "conductivity_over_relaxation_time_by_axis_1e18_per_ohm_m_s": {"best conducting": {"300 K": [0.15, 1.4, 12, null], "600 K": [0.14, 1.4, 11, null], "900 K": [0.13, 1.3, 11, null]}, "second": {"300 K": [0.14, 1.4, 11, null], "600 K": [0.14, 1.3, 11, null], "900 K": [0.13, 1.3, 11, null]}, "third": {"300 K": [0.14, 1.4, 11, null], "600 K": [0.14, 1.3, 11, null], "900 K": [0.13, 1.3, 11, null]}}, "fermi_level_above_the_conduction_band_bottom_eV": {"300 K": [-0.01, 0.08, 0.37, null], "600 K": [-0.09, 0.05, 0.36, null], "900 K": [-0.19, 0.01, 0.34, null]}, "conductivity_mass_in_electron_masses": {"300 K": [0.19, 0.2, 0.25, null], "600 K": [0.2, 0.21, 0.25, null], "900 K": [0.22, 0.22, 0.26, null]}, "seebeck_mass_in_electron_masses": {"300 K": [0.19, 0.19, 0.21, null], "600 K": [0.19, 0.19, 0.21, null], "900 K": [0.2, 0.2, 0.21, null]}, "highest_power_factor_over_relaxation_time_1e10_W_per_m_K2_s": {"300 K": 1.8, "600 K": 4.8, "900 K": 8.6}, "doping_at_that_power_factor_per_cm3": {"300 K": 7e+18, "600 K": 2e+19, "900 K": 4e+19}, "seebeck_coefficient_at_that_power_factor_microvolt_per_K": {"300 K": -135, "600 K": -136, "900 K": -136}, "gap_of_these_bands_eV": 2.47}, "structure": {"cell": {"a": 12.223, "b": 5.982, "c": 5.883, "beta": 118.28}, "sites": [["Ag", "4c", 0.1158, 0, 0.8415], ["Al", "4c", 0.1233, 0.489, 0.3775], ["Se", "2a", 0, 0.7069, 0], ["Se", "4c", 0.2539, 0.7348, 0.7204], ["S", "2b", 0, 0.296, 0.5]], "relaxed_in": "r²SCAN", "starting_structure": "a calculated one from the Open Quantum Materials Database"}, "ground_state": {"method": "r²SCAN", "program": "dft", "energy_above_hull_meV_per_atom": 3, "magnetic_order": "none"}, "notes_on_the_results": {"notes": ["The bands are r²SCAN's, corrected by a fit to HSE06's own levels at 41 k-points. Near the edges the fit misses a point that is left out of it by about 3 meV, on average.", "The bands have a gap of 2.47 eV, against a gap of 1.94 eV in r²SCAN with spin–orbit coupling.", "Within 0.3 eV of their bottom, the conduction bands have minima at Γ (one valley).", "A null Seebeck coefficient at one doping is where the Fermi level would lie over 0.5 eV beyond the gap, which wasn't calculated."], "on_the_method": {"known_error": "In our only tests with gaps over 1 eV in r²SCAN, on three oxides and TiCoSb, whose gaps reach 2.2 eV, it fell short of all 14 measured coefficients, typically by a third."}}, "run_times": {"this_property": ["r²SCAN+SOC single point with band energies, 9 runs (8 atoms, 60 k-points): from 11 s (bands at 9 k-points) to 43 s (bands at 121 k-points) on 16 vCPUs (AMD EPYC), summing to 3.9 min.", "Gaussian-process model of a hybrid's correction to the bands, 3 runs: 2 to 3 s each on 4 vCPUs (AMD EPYC), summing to 7 s.", "HSE06+SOC single point with band energies, 2 runs (8 atoms, 24 k-points, light settings): 2.5 min (bands at 14 k-points) and 3.9 min (bands at 18 k-points) on 16 vCPUs (AMD EPYC).", "BoltzTraP2, band interpolation and Boltzmann transport (8 atoms, 12 bands, 506 irreducible k-points): 24 s on 4 vCPUs (AMD EPYC).", "BoltzTraP2, band interpolation and search for valleys (8 atoms, 12 bands, 506 irreducible k-points): 19 s on 4 vCPUs (AMD EPYC).", "Together these used 2.8 vCPU-hours."]}}